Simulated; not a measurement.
{"formula": "Cs2Co3CrF12", "space_group": "R-3m", "property": "a calculation that gave no result", "of": {"calculation": "magnetocrystalline anisotropy", "settings": {"functional": "r2SCAN", "self-consistent": false}}, "method": {"name": "magnetocrystalline anisotropy, for the crystal as relaxed in r²SCAN+U (U = 2.3 eV on Co and 1 eV on Cr)", "program": "dft"}, "notes": ["The remaining notes are on the crystal's structure and ground state.", "r²SCAN+U can choose the wrong magnetic order, or give one to a crystal that really has none."], "caution": "The crystal's structure or ground state is in some doubt; see the notes after the results.", "structure": {"cell": {"a": 7.316, "c": 18.095}, "sites": [["Cs", "6c", 0, 0, 0.3773], ["Co", "9d", 0.5, 0, 0.5], ["Cr", "3a", 0, 0, 0], ["F", "18h", 0.1251, 0.8749, 0.9411], ["F", "18h", 0.1287, 0.8713, 0.1909]], "relaxed_in": "r²SCAN+U (U = 2.3 eV on Co and 1 eV on Cr)", "starting_structure": "a calculated one from the Alexandria database"}, "ground_state": {"method": "r²SCAN+U", "program": "dft", "energy_above_hull_meV_per_atom": 3, "magnetic_order": "ferrimagnetic", "kind_of_order_is_decided_in_this_method": false}, "notes_on_the_results": {"notes": ["The anisotropy is not settled, since the spins' response to spin–orbit coupling comes out unstable. An unstable response may be the method's fault, or the calculated collinear order may be no minimum.", "The remaining notes are on the crystal's structure and ground state.", "The magnetic order is undecided, since the lowest states are too close to rank with confidence.", "The ground state's Fermi level lies about 0.3 eV below a gap of about 2.3 eV, with 1 hole between them for every 18 atoms.", "The crystal comes out as a metal with its U, which suits insulators: a U favours moments, and an order of charges or orbitals that would open a gap can be missed."]}, "run_times": {"this_calculation": ["r²SCAN single point with force-theorem magnetic anisotropy, stopped by an error, 3 runs (18 atoms, 5×5×5 k-mesh, spin-polarised): 54 to 65 s each on 16 vCPUs (Intel Xeon), summing to 3.0 min."]}}